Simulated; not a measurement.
{"formula": "Ta2V4Co3C3", "space_group": "C2/c", "property": "orbital make-up of the electronic states", "method": {"name": "r²SCAN, with Löwdin's projections of the states", "program": "our DFT code", "known_error": "In our tests on 61 crystals, our DFT code and VASP agreed within 0.05 eV on a centre and 1 point on a share nine times in ten, but another choice of orbitals often changes a share by 10 to 60% of itself, and typically moves a centre by 0.1 eV, or by 0.3 for an early metal's d and 0.7 for a metal's p."}, "notes": ["Our DFT code projects the states on free atoms' orbitals, made orthogonal by Löwdin's method, and our own script averages over energy, so counts and shares are approximate.", "A shell's centre is the mean energy of the middle 80% of its filled states, over all its element's atoms, and its marks are the means around their 10% and 90% points. Its count includes its share of the bonds, so a formally empty shell has one too.", "Energies are from the Fermi level, and states are counted down to −12 eV, or −17 for Ta 5d, V 3d and C 2p. A shell may have gaps between its marks, so its centre is a mean and needn't be a level. Weight in a distant band can pull a mark far out, and the centre too.", "Densities of states are of both spins, and are converged to about 5%, except beside narrow peaks and in dips. Those at the Fermi level are averaged over about 0.1 eV, so beside a steep edge they take in its tail.", "The rest of the states lies in shells that aren't named, such as most elements' outer s, or in no orbital, as between the atoms. Most metals' empty p shells aren't projected on, so their neighbours' counts and shares take in part of that weight.", "These states are calculated without spin–orbit coupling, which would split Ta 5d.", "The remaining notes are on the crystal's structure and ground state.", "r²SCAN puts the magnetic metals Cr, Fe and Co too low in energy beside many of their compounds, so one that has been made can seem unstable, most of all where that element is among its competing phases.", "r²SCAN can give a metal moments that are too large, or that the real one lacks, and can choose the wrong order."], "values": {"filled_shells": {"Ta 5d": {"electrons_per_atom": 3.9, "centre_eV": -3.2, "lower_mark_eV": -7.5, "upper_mark_eV": -0.7}, "V 3d": {"electrons_per_atom": 3.9, "centre_eV": -2.88, "lower_mark_eV": -6.6, "upper_mark_eV": -0.6}, "Co 3d": {"electrons_per_atom": 7.7, "centre_eV": -2.67, "lower_mark_eV": -4.2, "upper_mark_eV": -0.9}, "C 2p": {"electrons_per_atom": 3.3, "centre_eV": -4.79, "lower_mark_eV": -6.6, "upper_mark_eV": -2.7}}, "states_at_the_fermi_level_per_eV_per_atom": 0.53, "mean_states_per_eV_per_atom_in_ranges_from_the_fermi_level": {"−1.5 to 0 eV": 0.69, "−0.3 to 0 eV": 0.46, "0 to 0.3 eV": 0.63, "0 to 1.5 eV": 0.87}, "shares_at_the_fermi_level_percent": {"V 3d": 45, "Co 3d": 25, "Ta 5d": 19, "C 2p": 3, "the rest": 7}, "states_at_the_fermi_level_per_eV_per_atom_of_its_element": {"Ta 5d": 0.6, "V 3d": 0.72, "Co 3d": 0.53, "C 2p": 0.071}}, "structure": {"cell": {"a": 8.816, "b": 5.007, "c": 12.735, "beta": 103.53}, "sites": [["Ta", "8f", 0.0427, 0.0823, 0.8811], ["V", "8f", 0.1108, 0.4107, 0.0856], ["V", "8f", 0.2233, 0.4179, 0.4143], ["Co", "4e", 0, 0.4235, 0.25], ["Co", "8f", 0.2475, 0.1599, 0.2505], ["C", "4c", 0.25, 0.25, 0], ["C", "8f", 0.0827, 0.2472, 0.5004]], "relaxed_in": "r²SCAN", "starting_structure": "a calculated one from the Open Quantum Materials Database"}, "ground_state": {"method": "r²SCAN", "program": "our DFT code", "energy_above_hull_meV_per_atom": 54, "magnetic_order": "ferrimagnetic"}, "notes_on_the_results": {"notes": ["Within 1.5 eV of the Fermi level the density of states, per eV and atom and averaged over about 0.1 eV, is highest (1.05) at +1.35 eV. Within 1.5 eV of the Fermi level it is lowest (0.44) at −0.15 eV."]}, "run_times": {"this_property": ["Our DFT code, r²SCAN single point with density of states (24 atoms, 9×9×9 k-mesh, 16×16×16 k-mesh for the density of states, spin-polarised): 7.2 min on 16 vCPUs (AMD EPYC)."]}}